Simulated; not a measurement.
{"formula": "Li3ReH6", "space_group": "Cmc2_1", "property": "relaxed structure and formation energy", "method": {"name": "r²SCAN", "program": "dft", "known_error": "On compounds other than oxides and halides in our tests, it missed measured formation enthalpies by 0.06 eV per atom and volumes by 1.6% on average. Its competing phases and elements may have used any of our builds. Put on one zero, their energies agreed within 0.13 meV per atom in nine of ten, but about one magnetic run in fifty ended in another state."}, "notes": ["A learned potential took the relaxation's first steps, and DFT finished it. No distortion of lower symmetry was looked for, except any that an order of spins or orbitals brings, so the crystal may be unstable against one.", "The values with spin–orbit coupling rest on a further run, with no atom moved. All the others leave it out.", "The hull is built from a list of measured and predicted phases of these elements, in the same method. Most of those were relaxed by a learned potential and then loosely by DFT, which in a few left the potential's cell as it was.", "In our tests the cohesive energies of 22 transition metals missed by 0.4 eV per atom on average, and a compound carries its elements' errors in proportion.", "The formation energy leaves out zero-point energy, which matters with so much hydrogen.", "A label such as Li1 counts that element's sites, in the structure's order.", "The formation energy is relative to bcc Li, hcp Re and H₂ molecules.", "Our list of phases has no other structure of this formula, so none was compared.", "The gap in r²SCAN is typically 20 to 30% too narrow, by our tests."], "values": {"formation_energy_eV_per_atom": -0.327, "energy_above_hull_meV_per_atom": 27, "cohesive_energy_eV_per_atom": 2.96, "band_gap_eV": 1.82, "gap_is_direct": false, "least_direct_gap_eV": 1.96, "density_g_per_cm3": 4.55, "volume_Å3_per_atom": 7.77, "magnetic_order": "none", "formation_energy_with_spin_orbit_eV_per_atom": -0.317, "band_gap_with_spin_orbit_eV": 1.78, "least_direct_gap_with_spin_orbit_eV": 1.9, "dimensions_of_bonding": 3, "is_polar": true, "nearest_neighbours_Å": {"Re–H": 1.71, "Li–H": 1.84}, "neighbours": {"Li1": "6 H at 1.84 to 2.10 Å", "Li2": "7 H at 1.96 to 2.29 Å", "Re": "7 H at 1.71 to 1.84 Å [ReH₇ pentagonal bipyramid]", "H1 and H3": "1 Re at 1.71 to 1.72 Å and 4 Li at 1.84 to 2.29 Å", "H2": "2 Re at 1.83 and 1.84 Å and 2 Li at 1.96 Å", "H4": "1 Re at 1.73 Å and 3 Li (1 at 1.97, 1 at 2.04 and 1 at 2.14 Å)"}, "shortest_distances_of_other_pairs_Å": {"Li–Li": 2.51, "Li–Re": 2.63, "Re–Re": 3.46}, "lowest_mixture_of_other_formulas": [{"formula": "Li3ReH8", "space_group": "Cm", "share_of_atoms": 0.72, "formation_energy_eV_per_atom": -0.335, "structure_is_by_analogy": true}, {"formula": "LiH", "space_group": "Fm-3m", "share_of_atoms": 0.24, "formation_energy_eV_per_atom": -0.468, "structure_is_from": "the Materials Project"}, {"formula": "Re", "share_of_atoms": 0.04}], "energy_above_that_mixture_meV_per_atom": 27}, "structure": {"cell": {"a": 8.83, "b": 7.142, "c": 4.927}, "sites": [["Li", "4a", 0, 0.0337, 0], ["Li", "8b", 0.1783, 0.3432, 0.1084], ["Re", "4a", 0, 0.3298, 0.5817], ["H", "4a", 0, 0.1946, 0.2925], ["H", "4a", 0, 0.4407, 0.9182], ["H", "8b", 0.1108, 0.1666, 0.7394], ["H", "8b", 0.1889, 0.3856, 0.5369]], "relaxed_in": "r²SCAN", "before_relaxation": {"source": "a calculated one from the Alexandria database", "space_group": "Cmc2_1", "cell": {"a": 8.801, "b": 7.116, "c": 4.908}, "sites": [["Li", "4a", 0, 0.0342, 0], ["Li", "8b", 0.1804, 0.3414, 0.1057], ["Re", "4a", 0, 0.3316, 0.5812], ["H", "4a", 0, 0.1949, 0.2895], ["H", "4a", 0, 0.4336, 0.9256], ["H", "8b", 0.1122, 0.1664, 0.7395], ["H", "8b", 0.191, 0.3872, 0.5348]]}}, "notes_on_the_results": {"notes": ["Through its 6 H, Li1 shares faces with 2 Li and 1 Re, edges with 2 Li and 1 Re, and corners with 8 Li (Li–H–Li 103 to 161°) and 1 Re. Through its 7 H, Li2 shares edges with 4 Li and 4 Re, and corners with 8 Li. Through its 7 H, Re shares a face with 1 Li, edges with 9 Li, and corners with 1 Li and 2 Re.", "The relaxed crystal is itself among the listed phases, one from Alexandria.", "No moments survive from a start with parallel spins.", "The band gap is indirect, from the zone-boundary point k = (0.5, 0.5, 0) to Γ. The least direct gap lies at Γ. Here k is in the reciprocal axes of the conventional cell."]}, "run_times": {"relaxation_and_ground_state": ["The learned potential PET-MAD, first guess at the structure, which DFT may not use (20 atoms): 21 s on 4 vCPUs (AMD EPYC).", "r²SCAN single point, 3 runs (20 atoms): from 6 s (36 k-points) to 12 s (240 k-points) on 4 vCPUs (AMD EPYC), summing to 27 s.", "r²SCAN relaxation (20 atoms, 75 k-points, 7 steps): 7 s on 16 vCPUs (AMD EPYC).", "r²SCAN single point with band energies (20 atoms, 75 k-points, bands at 87 k-points): 5 s on 16 vCPUs (AMD EPYC).", "r²SCAN single point with band energies, 2 runs (20 atoms, 75 k-points): 8 s (bands at 26 k-points) and 9 s (bands at 17 k-points) on 4 vCPUs.", "r²SCAN+SOC single point with band energies (20 atoms, 36 k-points, bands at 11 k-points): 6 s on 16 vCPUs (AMD EPYC).", "Together these used 9.1 vCPU-minutes."]}}